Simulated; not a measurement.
{"formula": "CaY5Rh6", "space_group": "Immm", "property": "relaxed structure and formation energy", "method": {"name": "r²SCAN", "program": "dft", "known_error": "On alloys and other crystals with few anions or none in our tests, it missed measured formation enthalpies by 0.05 eV per atom and volumes by 1.5% on average. Its competing phases and elements may have used any of our builds. Put on one zero, their energies agreed within 0.13 meV per atom in nine of ten, but about one magnetic run in fifty ended in another state."}, "notes": ["A learned potential took the relaxation's first steps, and DFT finished it. No distortion of lower symmetry was looked for, except any that an order of spins or orbitals brings, so the crystal may be unstable against one.", "The hull is built from a list of measured and predicted phases of these elements, in the same method. Most of those were relaxed by a learned potential and then loosely by DFT, which in a few left the potential's cell as it was.", "In our tests the cohesive energies of 22 transition metals missed by 0.4 eV per atom on average, and a compound carries its elements' errors in proportion.", "The states at the Fermi level are averaged over about 0.1 eV.", "A label such as Y1 counts that element's sites, in the structure's order.", "The formation energy is relative to fcc Ca, hcp Y (ferromagnetic in r²SCAN, unlike the real metal; the moments lower that metal by about 40 meV per Y atom) and fcc Rh.", "Our list of phases has no other structure of this formula, so none was compared."], "structure": {"cell": {"a": 4.831, "b": 6.82, "c": 14.447}, "sites": [["Ca", "2a", 0, 0, 0], ["Y", "2d", 0.5, 0, 0.5], ["Y", "4i", 0, 0, 0.3319], ["Y", "4j", 0.5, 0, 0.1626], ["Rh", "4h", 0, 0.2398, 0.5], ["Rh", "8l", 0, 0.255, 0.1699]], "relaxed_in": "r²SCAN", "before_relaxation": {"source": "a calculated one from the Alexandria database", "space_group": "Immm", "cell": {"a": 4.85, "b": 6.887, "c": 14.53}, "sites": [["Ca", "2a", 0, 0, 0], ["Y", "2d", 0.5, 0, 0.5], ["Y", "4i", 0, 0, 0.3318], ["Y", "4j", 0.5, 0, 0.1626], ["Rh", "4h", 0, 0.2399, 0.5], ["Rh", "8l", 0, 0.255, 0.1698]]}}, "values": {"formation_energy_eV_per_atom": -0.802, "energy_above_hull_meV_per_atom": 0, "cohesive_energy_eV_per_atom": 5.41, "band_gap_eV": 0.0, "states_at_fermi_level_per_eV_per_atom": 0.36, "unenhanced_sommerfeld_coefficient_mJ_per_K2_per_mol_of_atoms": 0.86, "density_g_per_cm3": 7.69, "volume_Å3_per_atom": 19.83, "magnetic_order": "none", "dimensions_of_bonding": 3, "is_polar": false, "nearest_neighbours_Å": {"Y–Rh": 2.92, "Ca–Rh": 3.0}, "neighbours": {"Ca": "8 Rh (4 at 3.00 and 4 at 3.01 Å) and 6 Y (4 at 3.37 and 2 at 3.41 Å)", "Y1": "8 Rh (4 at 2.92 and 4 at 2.97 Å), 2 Ca at 3.41 Å and 4 Y at 3.43 Å", "Y2": "8 Rh (2 at 2.92, 2 at 2.93 and 4 at 2.94 Å) and 6 Y (2 at 3.41, 2 at 3.43 and 2 at 3.44 Å)", "Y3": "8 Rh (4 at 2.94 and 4 at 2.98 Å), 2 Ca at 3.37 Å and 4 Y (2 at 3.41 and 2 at 3.44 Å)", "Rh1": "6 Y (2 at 2.92, 2 at 2.93 and 2 at 2.94 Å), 2 Ca at 3.00 Å and 5 Rh (1 at 3.27 and 4 at 3.44 Å)", "Rh2": "7 Y at 2.92 to 2.98 Å, 1 Ca at 3.01 Å and 6 Rh at 3.34 to 3.48 Å"}, "lowest_mixture_of_other_formulas": [{"formula": "CaY4Rh5", "space_group": "P4/mmm", "share_of_atoms": 0.833, "formation_energy_eV_per_atom": -0.783, "structure_is_from": "Alexandria"}, {"formula": "YRh", "space_group": "Pm-3m", "share_of_atoms": 0.167, "formation_energy_eV_per_atom": -0.874, "structure_is_from": "the Materials Project"}], "energy_above_that_mixture_meV_per_atom": -4}, "notes_on_the_results": {"notes": ["The relaxed crystal is itself among the listed phases, one from Alexandria.", "No lower state came from starting with parallel spins."]}, "run_times": {"relaxation_and_ground_state": ["The learned potential PET-MAD, first guess at the structure, which DFT may not use (12 atoms): 11 s on 4 vCPUs (AMD EPYC).", "r²SCAN single point, 4 runs (12 atoms): from 12 s (135 k-points, light settings) to 25 s (48 k-points, spin-polarised) on 4 vCPUs (AMD EPYC), summing to 82 s.", "r²SCAN single point (12 atoms, 432 k-points): 12 s on 16 vCPUs (AMD EPYC).", "r²SCAN relaxation (12 atoms, 160 k-points, 4 steps): 11 s on 16 vCPUs (AMD EPYC).", "r²SCAN single point with band energies (12 atoms, 192 k-points, bands at 175 k-points): 18 s on 16 vCPUs (AMD EPYC).", "Together these used 17 vCPU-minutes."]}}